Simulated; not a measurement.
{"material": "CaGa2", "space_group": "P6_3/mmc (194)", "method": "Plane-wave PAW DFT in our DFT code, on a perfect, fully ordered crystal, which may really be disordered, or stable only at another pressure or temperature. The main method, r²SCAN, relaxed it at 0 K within its space group, and searched its primitive cell for a lower electronic or magnetic state. Its Fermi surface is in r²SCAN, PBEsol, LAK (the meta-GGA of Lebeda, Aschebrock and Kümmel), HSE06 and r²SCAN with spin–orbit coupling, all from that structure and any moments, with no further search. Spin–orbit coupling is left out unless it's named. The interpolated bands were cut into sheets at a row of energies, for a thermal mean at 295 K, and Chambers's formula was summed over the electrons' semiclassical orbits on them, without magnetic breakdown. Except in any section on phonons, the scattering isn't calculated. Every state is assumed to have either the same mean free path λ or the same relaxation time, whose size then cancels from the weak-field Hall coefficient. In PBEsol the sheets are the program's coarser ones, since the run with the usual ones failed. The Hall tensors for assumed scattering in PBEsol, at 295 K, and any bands' parts of them, come instead from further runs, in which our own code summed the weak-field limit of Chambers's formula over the sheets' triangles, with no orbits. Those sheets were cut at the usual accuracy, though in PBEsol without the program's optional refinement.", "definitions": "The Hall tensor R is that of E = (R B) × J, and is negative for electrons. Its mean is a third of its trace. The Hall density is 1/|eR|, from that mean, and counts the carriers only for a single round pocket. ρλ is the resistivity times an equal path, and its mean is that of the mean conductivity. The Hall mobility is the size of the mean R over the mean resistivity, so in an anisotropic metal it mixes directions. It's left out where the anisotropy is extreme, or puts it above the mobility for every choice of axes. The ballistic conductance is per area of the named plane. x lies along a, y in the plane of a and b, and z at right angles to both.", "tests": "Our tests, as shares of a Hall tensor's largest component (or of 0.5e-10 m³/C, if that is more), for assumed scattering: in the main method, finer meshes and sheets moved about 4,000 metals' tensors at 0 K by a median 0.3%, about one in 100 by over 10%, and the worst by 56%. Our own sum over the triangles stands in for the orbits where the usual sheets failed, where ρλ differs over tenfold between directions, or where the tensors at 0 and 295 K lie very far apart. In PBEsol, VASP with BoltzTraP2 repeated 131 cells of up to 8 atoms within a median 2.5% for equal paths and 5% for equal times, though a tenth were over about 20% off, and the worst 73%. The finer settings moved the mean transverse magnetoresistance at 100 T nm by a median 0.3% of itself and up to 20%, where it's over 0.001%. HSE06's k-mesh is twice as coarse as the others', and neither it nor the phonons' meshes were tested.", "lab_check": "Our Hall coefficients missed their lab check, which was fixed beforehand for equal paths. In 15 nonmagnetic compounds at room temperature, two of them silicides and none an aluminide, the main method's differed from the measured ones by a median 59%, with one sign wrong, and 5 of 14 elements' signs were wrong too. For equal times the compounds' differed by 57%, with no sign wrong. With the phonons' own scattering they differed by 39%, with no sign wrong, in the 14 that gave a value. Most of the measurements are of films or were read off figures, and three doubtful ones were left out. Other studies of three of our worst misses, which we looked for only afterwards, differ from those used by up to tenfold and lie nearer to ours, so these figures may overstate our errors up to twofold.", "series": ["The Ca–Ga system: Hall coefficients"], "doubts": ["Some of these results are doubtful; see the notes after them."], "with_the_phonons'_scattering": "Its phonons weren't calculated, so its stability is unchecked too.", "Hall_coefficient_at_295_K_for_assumed_scattering_1e-10_m3_C": {"r²SCAN": {"equal_mean_free_paths": {"field along a": -0.296, "field along c": -18.2, "mean": -6.26}, "equal_relaxation_times": {"field along a": 56.2, "field along c": 27.1, "mean": 46.5}}, "PBEsol": {"equal_mean_free_paths": {"field along a": -5.16, "field along c": -16.2, "mean": -8.84}, "equal_relaxation_times": {"field along a": 25.3, "field along c": 5.43, "mean": 18.7}}, "LAK": {"equal_mean_free_paths": {"field along a": 0.039, "field along c": -15.3, "mean": -5.08}, "equal_relaxation_times": {"field along a": 56.9, "field along c": 27.2, "mean": 47.0}}, "HSE06": {"equal_mean_free_paths": {"field along a": 0.684, "field along c": -17.1, "mean": -5.24}, "equal_relaxation_times": {"field along a": 52.3, "field along c": 21.8, "mean": 42.1}}, "r²SCAN with spin–orbit coupling": {"equal_mean_free_paths": {"field along a": -0.802, "field along c": -18.7, "mean": -6.77}, "equal_relaxation_times": {"field along a": 55.1, "field along c": 23.8, "mean": 44.6}}}, "its_mean_for_equal_paths": {"sign": "All 5 methods with a value have it negative, though they share that assumption.", "range_across_methods_1e-10_m3_C": 3.76, "as_percent_of_their_mean_size": 58.0, "equal_times_give_the_opposite_sign_in": ["r²SCAN", "PBEsol", "LAK", "HSE06", "r²SCAN with spin–orbit coupling"]}, "by_band_in_r²SCAN_for_equal_paths": {"about": "The bands near the Fermi level, upwards in energy, but for those with next to no part. Two that a screw axis sticks together on a face of the zone count as one.", "bands": [{"percent_of_the_conductivity": 3.8, "part_of_the_mean_Hall_coefficient_1e-10_m3_C": 7.4}, {"percent_of_the_conductivity": 40.5, "part_of_the_mean_Hall_coefficient_1e-10_m3_C": 33.1}, {"percent_of_the_conductivity": 55.8, "part_of_the_mean_Hall_coefficient_1e-10_m3_C": -46.8}]}, "magnetoresistance": {"about": "The rise of the resistivity in a field, in % and to no finer than 0.001, for equal paths. It depends only on the field times the path. A mean is over fields and currents along x, y and z. These values have no lab check.", "transverse_mean": {"r²SCAN": {"100 T nm": 2.0, "1000 T nm": 100.0}, "PBEsol": {"100 T nm": 2.2, "1000 T nm": 81.0}, "LAK": {"100 T nm": 1.9, "1000 T nm": 100.0}, "HSE06": {"100 T nm": 1.9, "1000 T nm": 100.0}, "r²SCAN with spin–orbit coupling": {"100 T nm": 1.8, "1000 T nm": 100.0}}, "longitudinal_mean": {"r²SCAN": {"100 T nm": 0.25, "1000 T nm": 5.6}, "PBEsol": {"100 T nm": 0.43, "1000 T nm": 7.5}, "LAK": {"100 T nm": 0.23, "1000 T nm": 5.2}, "HSE06": {"100 T nm": 0.23, "1000 T nm": 5.3}, "r²SCAN with spin–orbit coupling": {"100 T nm": 0.22, "1000 T nm": 5.5}}, "in_r²SCAN_at_100_T_nm": {"field along x": {"current along x": 0.31, "current along y": 1.6, "current along z": 2.1}, "field along y": {"current along x": 1.6, "current along y": 0.33, "current along z": 2.1}, "field along z": {"current along x": 2.2, "current along y": 2.2, "current along z": 0.12}}}, "Fermi_surface": {"r²SCAN": {"rho_lambda_1e-16_ohm_m2": {"along a": 69.6, "along c": 137.0, "mean": 83.3}, "mean_speed_1e5_m_s": 6.17, "ballistic_conductance_1e15_S_m2": {"(0001)": 0.0642, "(10-10)": 0.1, "(11-20)": 0.101, "(10-11)": 0.0938}}, "PBEsol": {"rho_lambda_1e-16_ohm_m2": {"along a": 46.8, "along c": 102.0, "mean": 57.1}, "mean_speed_1e5_m_s": 6.15, "ballistic_conductance_1e15_S_m2": {"(0001)": 0.0883, "(10-10)": 0.147, "(11-20)": 0.149, "(10-11)": 0.138}}, "LAK": {"rho_lambda_1e-16_ohm_m2": {"along a": 68.8, "along c": 143.0, "mean": 83.1}, "mean_speed_1e5_m_s": 6.35, "ballistic_conductance_1e15_S_m2": {"(0001)": 0.0634, "(10-10)": 0.101, "(11-20)": 0.102, "(10-11)": 0.0943}}, "HSE06": {"rho_lambda_1e-16_ohm_m2": {"along a": 69.1, "along c": 139.0, "mean": 83.0}, "mean_speed_1e5_m_s": 6.77, "ballistic_conductance_1e15_S_m2": {"(0001)": 0.0643, "(10-10)": 0.101, "(11-20)": 0.101, "(10-11)": 0.0941}}, "r²SCAN with spin–orbit coupling": {"rho_lambda_1e-16_ohm_m2": {"along a": 69.7, "along c": 139.0, "mean": 83.6}, "mean_speed_1e5_m_s": 6.1, "ballistic_conductance_1e15_S_m2": {"(0001)": 0.0642, "(10-10)": 0.1, "(11-20)": 0.101, "(10-11)": 0.0935}}}, "at_0_K": {"Hall_coefficient_1e-10_m3_C": {"r²SCAN": {"equal_mean_free_paths": {"field along a": -0.112, "field along c": -17.6, "mean": -5.94}, "equal_relaxation_times": {"field along a": 56.2, "field along c": 27.3, "mean": 46.6}}, "PBEsol": {"equal_mean_free_paths": {"field along a": -1.13, "field along c": -17.0, "mean": -6.42}, "equal_relaxation_times": {"field along a": 27.3, "field along c": 5.99, "mean": 20.2}}, "LAK": {"equal_mean_free_paths": {"field along a": -0.304, "field along c": -15.4, "mean": -5.34}, "equal_relaxation_times": {"field along a": 57.0, "field along c": 27.4, "mean": 47.1}}, "HSE06": {"equal_mean_free_paths": {"field along a": 0.402, "field along c": -17.2, "mean": -5.47}, "equal_relaxation_times": {"field along a": 52.4, "field along c": 21.9, "mean": 42.2}}, "r²SCAN with spin–orbit coupling": {"equal_mean_free_paths": {"field along a": -0.602, "field along c": -18.1, "mean": -6.44}, "equal_relaxation_times": {"field along a": 55.1, "field along c": 24.0, "mean": 44.7}}}, "largest_change_of_a_component_with_finer_meshes_and_sheets_in_r²SCAN": {"equal_mean_free_paths": {"1e-10_m3_C": 0.045, "percent_of_the_largest_component": 0.3}, "equal_relaxation_times": {"1e-10_m3_C": 0.014, "percent_of_the_largest_component": 0.0}}}, "copper_calculated_likewise": {"Hall_coefficient_at_295_K_1e-10_m3_C": {"with_the_phonons'_scattering": {"r²SCAN": -0.399, "PBEsol": -0.389, "RPBE": -0.477}, "equal_mean_free_paths": {"r²SCAN": -0.357, "PBEsol": -0.358, "LAK": -0.35, "HSE06": -0.375}, "equal_relaxation_times": {"r²SCAN": -0.452, "PBEsol": -0.453, "LAK": -0.444, "HSE06": -0.472}}, "transverse_magnetoresistance_at_100_T_nm_percent": {"r²SCAN": 0.027, "PBEsol": 0.027, "LAK": 0.027, "HSE06": 0.028}}, "structure_in_r²SCAN": {"conventional_cell": {"lengths_A": [4.4443, 4.4443, 7.3628], "angles_deg": [90.0, 90.0, 120.0]}, "primitive_vectors_A": [[4.4443, 0.0, 0.0], [-2.2222, 3.8489, 0.0], [0.0, 0.0, 7.3628]], "fractional_sites": [["Ca", 0.0, 0.0, 0.25], ["Ca", 0.0, 0.0, 0.75], ["Ga", 0.3333, 0.6667, 0.0437], ["Ga", 0.6667, 0.3333, 0.5437], ["Ga", 0.6667, 0.3333, 0.9563], ["Ga", 0.3333, 0.6667, 0.4563]]}, "notes_on_the_results": {"doubts": ["The mean Hall coefficient's sign depends on the scattering: r²SCAN's for equal paths is the opposite of that for equal times, and so may be wrong.", "In r²SCAN its bands' parts of the mean Hall coefficient for equal paths nearly cancel, so unequal scattering could change even its sign."]}, "run_times": ["r²SCAN relaxation of the crystal, with a search for lower electronic states, in our DFT code (6 atoms): 60 s on 32 vCPUs (Intel Xeon).", "r²SCAN Fermi sheets at 295 K, with their orbits in a magnetic field, in our DFT code (6 atoms): 144 s on 16 vCPUs (AMD EPYC).", "r²SCAN Fermi sheets at 0 K, with their orbits in a magnetic field, in our DFT code, 2 runs (6 atoms): 34 to 43 s each on 16 vCPUs (Intel Xeon).", "PBEsol Fermi sheets at 295 K, with their orbits in a magnetic field, in our DFT code, in which at least one calculation stopped for want of memory: 34 s on 16 vCPUs (Intel Xeon).", "PBEsol Fermi sheets at 295 K, with their orbits in a magnetic field, in our DFT code (6 atoms): 43 s on 16 vCPUs (Intel Xeon).", "PBEsol Fermi sheets at 0 K, with their orbits in a magnetic field, in our DFT code (6 atoms): 28 s on 16 vCPUs (Intel Xeon).", "LAK Fermi sheets at 295 K, with their orbits in a magnetic field, in our DFT code (6 atoms): 66 s on 16 vCPUs (Intel Xeon).", "LAK Fermi sheets at 0 K, with their orbits in a magnetic field, in our DFT code (6 atoms): 15 s on 16 vCPUs (Intel Xeon).", "HSE06 Fermi sheets at 295 K, with their orbits in a magnetic field, in our DFT code (6 atoms): 134 s on 16 vCPUs (Intel Xeon).", "HSE06 Fermi sheets at 0 K, with their orbits in a magnetic field, in our DFT code (6 atoms): 43 s on 16 vCPUs (Intel Xeon).", "r²SCAN with spin–orbit coupling Fermi sheets at 295 K, with their orbits in a magnetic field, in our DFT code (6 atoms): 141 s on 16 vCPUs (AMD EPYC).", "r²SCAN with spin–orbit coupling Fermi sheets at 0 K, with their orbits in a magnetic field, in our DFT code (6 atoms): 57 s on 16 vCPUs (Intel Xeon).", "PBEsol Fermi sheets at 295 K, for the sum over their triangles, in our DFT code (6 atoms): 13 s on 16 vCPUs (AMD EPYC)."]}